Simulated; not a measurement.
{"formula": "La2Pd4AuAs3", "space_group": "P-4m2", "property": "electric field gradients and quadrupole couplings", "method": {"name": "r²SCAN", "program": "dft", "known_error": "These runs use's own PAW data, which differ from the ground state's."}, "notes": ["The gradients are for atoms at rest. Vzz is the tensor's principal value of largest size. A coupling is the size of eQVzz/h, for the isotope's tabulated quadrupole moment Q (Stone, IAEA, INDC(NDS)-0833, 2021). A site's number counts its element's sites in the structure's order.", "Spin–orbit coupling is left out, which can move the gradients at and beside Au. In our tests it moved some heavy elements' by next to nothing, and Bi's in Bi₂Se₃ by over half."], "caution": "Some of these results are doubtful; see the notes after them.", "structure": {"cell": {"a": 4.409, "c": 10.277}, "sites": [["La", "2g", 0, 0.5, 0.2459], ["Pd", "1a", 0, 0, 0], ["Pd", "1b", 0.5, 0.5, 0], ["Pd", "2g", 0, 0.5, 0.6371], ["Au", "1c", 0.5, 0.5, 0.5], ["As", "1d", 0, 0, 0.5], ["As", "2g", 0, 0.5, 0.8722]], "relaxed_in": "r²SCAN", "starting_structure": "a calculated one from the Alexandria database"}, "values": {"sites": {"La": {"Vzz_1e21_V_per_m2": -0.39, "asymmetry": 0.3, "isotope": "139La", "quadrupole_coupling_size_MHz": 1.95, "highest_NQR_line_MHz": 0.414}, "Pd1": {"Vzz_1e21_V_per_m2": null}, "Pd2": {"Vzz_1e21_V_per_m2": null}, "Pd3": {"Vzz_1e21_V_per_m2": null}, "Au": {"Vzz_1e21_V_per_m2": 13.2, "asymmetry": 0.0, "Vzz_axis": "along c", "isotope": "197Au", "quadrupole_coupling_size_MHz": 174, "highest_NQR_line_MHz": 87.1}, "As1": {"Vzz_1e21_V_per_m2": -7.66, "asymmetry": 0.0, "isotope": "75As", "quadrupole_coupling_size_MHz": 57.6, "highest_NQR_line_MHz": 28.8}, "As2": {"Vzz_1e21_V_per_m2": -2.35, "asymmetry": 0.23, "isotope": "75As", "quadrupole_coupling_size_MHz": 17.7, "highest_NQR_line_MHz": 8.92}}}, "ground_state": {"method": "r²SCAN", "program": "dft", "energy_above_hull_meV_per_atom": 61, "magnetic_order": "none"}, "notes_on_the_results": {"notes": ["In 10²¹ V/m², Vzz comes out as +2.46 (asymmetry 0.00) at Pd1, +1.91 (asymmetry 0.00) at Pd2 and −5.33 (asymmetry 0.52) at Pd3. That isn't given as a value, since it's what is left of large parts that cancel, on which our codes have disagreed.", "By Löwdin's projections in the DFT code, Au's d orbitals hold 9.71 electrons, and dxy + dx²−y² − (dxz + dyz)/2 − dz² is +0.02, with z along the axis of Vzz. These counts move charge from anions to cations, so they compare only between sites with like neighbours, and to about 0.03 electron. A positive imbalance makes Vzz more positive, but uneven p orbitals, which aren't counted, often outweigh it.", "The gradient at Au is less sure than the known error says. Those of linear gold(I) were 11 to 38% too small, and those of square-planar gold(III) up to 1.9 mm/s off, most of all where the measured one is near zero.", "At La, As1 and As2, a coarser mesh of k-points may change the gradient by up to a quarter, or by 0.04 × 10²¹ V/m² where it is small."]}, "run_times": {"this_property": ["r²SCAN single point with electric field gradients (10 atoms, 1,960 k-points): 6.5 min on 4 vCPUs (Intel Xeon).", "r²SCAN single point with electric field gradients on a coarser k-mesh as a check (10 atoms, 968 k-points): 2.8 min on 4 vCPUs (Intel Xeon).", "r²SCAN single point (10 atoms, 432 k-points): 47 s on 4 vCPUs (AMD EPYC).", "Together these used 40 vCPU-minutes."]}}